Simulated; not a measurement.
{"formula": "V3Sb2", "space_group": "C2/m", "property": "electron–phonon coupling and superconductivity", "method": {"name": "An attempt at harmonic phonons and their coupling to the electrons by linear response in r²SCAN, without spin–orbit coupling, and then at the isotropic Eliashberg equations, with an assumed μ* of 0.13, the conventional value (arXiv:cond-mat/9604124), which we take at the phonons' root mean square energy", "program": "dft", "known_error": "In our tests on 39 superconductors it gave 0.3 to 5.5 times the measured transition temperature, and typically 1.3 times, on 20 its λ was typically 1.5 times the value inferred from experiment, and a few metals that hardly superconduct, or don't, got transitions of up to 12 K."}, "notes": ["The DFT code relaxed the crystal again in r²SCAN, where its volume is 5.8% smaller, its cell's proportions change by 5% and its atoms move by up to 0.17 Å. Linear response gave its harmonic phonons and their coupling to the electrons, on a mesh that stands for a supercell 11 Å wide. The electrons' smearing of 0.4 eV, with which the phonons were calculated, can hide a weak charge-density wave. For the sums over the Fermi surface, the phonons and their coupling were interpolated onto a much denser mesh.", "Spin fluctuations are left out, and if they are strong here they would lower the transition, or remove it.", "In our test, V and two compounds of Ni got three to five times their measured transitions, and other crystals that are rich in V, Cr or Ni may too.", "The remaining notes are on the crystal's structure and ground state.", "A non-collinear magnetic order, of which none was calculated, may be lower.", "r²SCAN can give a metal moments that are too large, or that the real one lacks, and can choose the wrong order.", "r²SCAN's large moments on V made several metals' volumes over 5% too large in our tests."], "caution": "Some of these results are doubtful; see the notes after them.", "values": {"electron_phonon_coupling_lambda": null, "superconducting_temperature_K": null}, "structure": {"cell": {"a": 9.501, "b": 5.849, "c": 7.317, "beta": 112.95}, "sites": [["V", "4i", 0.0916, 0, 0.3485], ["V", "8j", 0.1462, 0.2472, 0.6767], ["Sb", "4i", 0.1646, 0, 0.0071], ["Sb", "4i", 0.3928, 0, 0.6665]], "relaxed_in": "r²SCAN", "starting_structure": "a calculated one from the Materials Project"}, "measured": ["The measured Sommerfeld coefficient is 18.5 mJ/K² per mole of formula units, at low temperatures, from the heat capacity, on a polycrystal, for the crystal whose published structure has space group R-3m (Wang et al., arXiv:2110.13528, 2021).", "A measured coefficient includes the enhancement of the electrons' mass by phonons and by spin fluctuations."], "ground_state": {"method": "r²SCAN", "program": "dft", "energy_above_hull_meV_per_atom": 36, "magnetic_order": "ferrimagnetic"}, "notes_on_the_results": {"notes": ["No value is given. The ground state has moments, which a run in PBEsol didn't keep, and this calculation is of the crystal without them.", "The run's numbers follow all the same. They may be far off.", "Coupling: λ = 0.73, with 0.78 states per eV per atom at r²SCAN's Fermi level. The density of states is averaged over much less than 0.1 eV, and a mean over that range differs from it. The phonons that couple have a logarithmic mean of 20.0 meV and a root mean square of 23.5 meV, so λ⟨ω²⟩ = 402 meV². That product goes inversely as the mass of the atoms that move, so it weighs light atoms most, and compares the strength of scattering only between crystals of like masses. The highest phonon is 37.6 meV.", "Phonons under 22.8 meV give half of λ. By wavevector, the 42% of the zone that couples most strongly gives half. The three lowest of the 30 branches give 15%. By the atoms that move, V gives 0.44 and Sb gives 0.29.", "Transition: the isotropic Eliashberg equations give 6.4 K with an assumed repulsion of μ* = 0.13 at the phonons' root mean square energy, 8.5 K with 0.10 and 4.6 K with 0.16. McMillan's formula gives 6.9 K, and Allen and Dynes's 7.1 K.", "The anisotropic equations, which let the gap vary over the Fermi surface as it can in a clean crystal, and follow the density of states away from the Fermi level, give 7.2 K. At a quarter of that temperature, the middle 90% of the states at the Fermi level have gaps of 0.83 to 1.39 meV, a spread of 51% of their mean.", "The coupling makes the electrons 1 + λ = 1.73 times as heavy, and with that their heat capacity over the temperature is γ = 15.79 mJ/(mol K²) per formula unit. The bands alone give a plasma energy of E = 2.5 eV and a Fermi speed of v = 0.23 × 10⁶ m/s, in the mean over directions. Without defects, the London penetration depth is then ħc√(1 + λ)/E = 105 nm. Mitrović's fit gives a superconducting gap of Δ = 0.997 meV for the isotropic transition, and so a coherence length of ħv/(πΔ(1 + λ)) = 28 nm.", "With an eighth of the points on the mesh for the Fermi surface, λ comes out within 1%, and the transition within 0.1 K. The full mesh's density of states is within 3% of the converged one. The phonons' own mesh wasn't refined. At q = (0, 0, 0.5), q = (0.5, 0.5, −0.5) and q = (1, 0, −0.5) in the reciprocal axes of the cell that is given, where a distortion would double the primitive cell, the phonons are merely interpolated, so an instability there could be missed.", "The remaining notes are on the crystal's structure and ground state.", "The crystal's relaxation began in space group R-3m with 10 atoms in the primitive cell, and didn't keep that symmetry.", "Learned potentials relaxed some other structures of this formula and put them higher, and DFT didn't calculate them, so one may still be lower."]}, "run_times": {"this_property": ["r²SCAN single point (10 atoms, 48 k-points): 6 s on 4 vCPUs (AMD EPYC).", "r²SCAN single point (10 atoms, 567 k-points): 11 s on 16 vCPUs (AMD EPYC).", "r²SCAN relaxation (10 atoms, 240 k-points, 8 steps): 19 s on 16 vCPUs (AMD EPYC).", "r²SCAN DFPT electron–phonon coupling with its ground state, Boltzmann resistivity and Eliashberg equations (10 atoms, 216 k-points, 8-point q-mesh, 4,096-point fine k- and q-mesh): 31 min on 60 vCPUs (Intel Xeon).", "Together these used 31 vCPU-hours."]}}